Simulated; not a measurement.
{"formula": "La6AlTe2", "space_group": "P-62m", "property": "magnetic moments under pressure", "method": {"name": "r²SCAN+rVV10, from cells of slightly less and more volume with the shape and atoms relaxed, at 0 K", "program": "dft", "known_error": "In our tests of r²SCAN on three strongly magnetic metals, the net moment's fall with pressure was within 12% of the measured one in two of them, but three times too small in YFe₂, and in 29 crystals whose d ln m/d ln V was 1 or more, another meta-GGA found no magnetic order in half, and typically differed by a factor of two in the rest."}, "notes": ["The values leave out spin–orbit coupling.", "The remaining notes are on the crystal's structure and ground state.", "r²SCAN+rVV10 can give a metal moments that are too large, or that the real one lacks, and can choose the wrong order."], "caution": "The crystal's structure or ground state is in some doubt; see the notes after the results.", "structure": {"cell": {"a": 8.693, "c": 4.423}, "sites": [["La", "3f", 0.4215, 0, 0], ["La", "3g", 0.7498, 0, 0.5], ["Al", "1a", 0, 0, 0], ["Te", "2d", "1/3", "2/3", 0.5]], "relaxed_in": "r²SCAN+rVV10", "starting_structure": "a calculated one from the Alexandria database"}, "values": {"log_moment_slope_with_log_volume": 3.81, "hydrostatic_bulk_modulus_GPa": 45.7}, "ground_state": {"method": "r²SCAN+rVV10", "program": "dft", "energy_above_hull_meV_per_atom": 35, "magnetic_order": "ferrimagnetic", "kind_of_order_is_decided_in_this_method": false}, "notes_on_the_results": {"notes": ["With 2% less and more volume (steps of 0.02 in ln V), and the shape and atoms relaxed, in the same magnetic order, the pressure changes by +0.97 and −0.86 GPa, which is a bulk modulus of 45.7 GPa. Each 1% of volume changes a by 0.29% and c by 0.42%.", "The integral of the spin density's size, which is 0.33 μB per atom, changes by −6.53% when squeezed and by +8.71% when stretched, so d ln m/d ln V is 3.81. The net moment changes by −0.069 and +0.145 μB per formula unit.", "The remaining notes are on the crystal's structure and ground state.", "The magnetic order is undecided, since the lowest states are too close to rank with confidence.", "In its magnetic order, a distortion strains the crystal by up to 0.3% and shifts atoms by up to 0.05 Å, which is averaged out in the structure that is given."]}, "run_times": {"this_property": ["r²SCAN+rVV10 relaxation in a fixed cell, 8 runs (9 atoms, 360 k-points, spin-polarised): from 1.9 min to 7.7 min (both of those: 3 steps) on 16 vCPUs (Intel Xeon), summing to 35 min."]}}